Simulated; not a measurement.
{"formula": "W2AlSi", "space_group": "P4mm", "property": "plasma frequency and Fermi velocity", "method": {"name": "r²SCAN", "program": "The DFT code and BoltzTraP2 26.3.1", "known_error": "In our tests on 28 metals, its plasma frequencies missed the measured ones by 13% in the median and were mostly too high, most of all in the magnets Fe and FeSn, at 1.7 and 2.6 times the measured."}, "notes": ["BoltzTraP2 interpolated the bands from 300 irreducible k-points. The sums over the Fermi surface are at 300 K, without spin–orbit coupling. The plasma frequency is Drude's, unscreened. All electrons are taken to have one mean free path λ, which isn't calculated. Correlations that make electrons heavier are left out."], "structure": {"cell": {"a": 3.201, "c": 5.682}, "sites": [["W", "1a", 0, 0, 0], ["W", "1b", 0.5, 0.5, 0.2673], ["Al", "1a", 0, 0, 0.5184], ["Si", "1b", 0.5, 0.5, 0.7641]], "relaxed_in": "r²SCAN", "starting_structure": "a calculated one from the Alexandria database"}, "values": {"plasma_frequency_eV": 3.88, "rms_fermi_velocity_1e5_m_per_s": 5.62, "resistivity_times_mean_free_path_1e-16_ohm_m2": 19.6, "lowest_plasma_frequency_eV": 2.06, "highest_plasma_frequency_eV": 4.52, "resistivity_times_mean_free_path_along_best_axis_1e-16_ohm_m2": 14.7, "resistivity_times_mean_free_path_along_worst_axis_1e-16_ohm_m2": 58.2}, "ground_state": {"method": "r²SCAN", "program": "dft", "energy_above_hull_meV_per_atom": 37, "magnetic_order": "none"}, "notes_on_the_results": {"notes": ["The plasma frequency is 4.52 eV in the ab plane and 2.06 along c, with a root mean square of 3.88. On their own k-mesh, these sums have 0.26 states per eV and atom at the Fermi level.", "The resistivity times λ is 14.7 × 10⁻¹⁶ Ω m² in the ab plane and 58.2 along c, with a harmonic mean of 19.6."]}, "run_times": {"this_property": ["r²SCAN single point with band energies, 3 runs (4 atoms, 720 k-points): from 8 s (bands at 126 k-points) to 13 s (bands at 320 k-points) on 4 vCPUs (AMD EPYC), summing to 30 s.", "BoltzTraP2, band interpolation and Boltzmann transport, 2 runs (4 atoms, 4 bands): 4 s (126 irreducible k-points) and 4 s (300 irreducible k-points) on 4 vCPUs (AMD EPYC).", "Together these used 2.5 vCPU-minutes."]}}